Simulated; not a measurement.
{"formula": "Y3ONS2", "space_group": "C2/m", "property": "point defect", "of": {"defect": "S vacancy", "site": ["S", "4i", 0.2152, 0, 0.1519]}, "method": {"name": "HSE06 supercell at one k-point, with the atoms held where r²SCAN left them after a search in PBEsol, and corrected for its size", "program": "VASP 6.6.1, with our DFT code for the band gap and the permittivities, and pydefect 0.10.1 for the correction", "known_error": "Seven anion vacancies' levels were 0.5 eV from measured ones on average."}, "notes": ["The remaining notes are on the crystal's structure and ground state.", "The gap in r²SCAN is typically 20 to 30% too narrow, by our tests."], "caution": "Some of these results are doubtful; see the notes after them.", "structure": {"cell": {"a": 15.134, "b": 3.825, "c": 9.522, "beta": 99.54}, "sites": [["Y", "4i", 0.0524, 0, 0.2625], ["Y", "4i", 0.1967, 0, 0.672], ["Y", "4i", 0.3895, 0, 0.0555], ["O", "4i", 0.4599, 0, 0.8613], ["N", "4i", 0.0951, 0, 0.8055], ["S", "4i", 0.2152, 0, 0.1519], ["S", "4i", 0.3648, 0, 0.5302]], "relaxed_in": "r²SCAN", "starting_structure": "a calculated one, made by putting other elements into a structure from the Materials Project or the Crystallography Open Database and relaxing it with the learned potential PET-OMat"}, "values": {"host_band_gap_eV": 3.24, "stable_charges": [2, 1, 0], "further_charges_may_be_stable": true, "transition_levels": [{"charges": "+2/+1", "above_valence_band_eV": 1.56, "below_conduction_band_eV": 1.68}, {"charges": "+1/0", "above_valence_band_eV": 2.51, "below_conduction_band_eV": 0.73}]}, "ground_state": {"method": "r²SCAN", "program": "our DFT code", "energy_above_hull_meV_per_atom": 7, "magnetic_order": "none"}, "notes_on_the_results": {"notes": ["Charges from +2 to 0 were calculated, in a supercell of 56 atoms whose images lie 9.5 Å apart. There, at one mean-value k-point, away from Γ, VASP relaxed seven defect structures with PBEsol, and then, with r²SCAN, the best at each charge that the defect held. A relaxation stops, often at its first step in the second functional, once it is predicted to gain under 4 meV more in the first or 8 meV in the second, and that gain is counted. One that runs out of steps may have up to 50 meV left. The size correction (after Kumagai and Oba) uses a static permittivity of 12.4 to 14.9 by axis. Of two sites it is on the one that is lowest at a charge of +2, by 0.18 eV in PBEsol. Its other charges were started only there, and on another site its levels may differ.", "VASP then ran HSE06 on three of the defect's structures and on the perfect cell, with the atoms held. Those are the states that were stable in r²SCAN or might become so, and the hybrid hasn't tested any other charge. The valence-band top is the perfect cell's highest level, moved by r²SCAN's step from its k-point to the true top, and the gap of 3.2 eV is HSE06's by our DFT code.", "As the Fermi level rises through the gap, the defect's charge goes from +2 to +1, then 0. (+2/+1) lies 1.56 eV above the valence-band top and 1.68 eV below the conduction-band bottom. (+1/0) lies 2.51 eV above the valence-band top and 0.73 eV below the conduction-band bottom. No negative state was found to be stable in the gap.", "Counting from the valence-band top, the study from r²SCAN's energies, in the same gap, has (+2/+1) at 1.52 eV; (+1/0) at 2.50 eV.", "At a charge of +2, its 6 nearest Y (at first 2.74 to 3.01 Å away) move about 0.15 Å outwards, and its 2 nearest O (at first 3.25 Å away) move about 0.1 Å inwards. At a charge of +1, with one unpaired electron and 52% of the atoms' spin on two Y, its 6 nearest Y (at first 2.74 to 3.01 Å away) move about 0.05 Å outwards, and its 2 nearest O (at first 3.25 Å away) move about 0.05 Å inwards. At a charge of 0, its 6 nearest Y (at first 2.74 to 3.01 Å away) move by under 0.05 Å on average, and its 2 nearest O (at first 3.25 Å away) move about 0.05 Å inwards.", "No run was made at a negative charge, since the search stops where PBEsol shows no level of the defect's own for more electrons, so such a state isn't ruled out.", "The study in r²SCAN has these doubts, which the hybrid hasn't tested. With the Fermi level at the valence-band top, O on S's site and a distant vacancy of O together cost 0.7 eV less, so there this vacancy may turn into such a pair.", "HSE06 often makes so wide a gap too narrow, by a few tenths of an eV or, in the widest, by over 2 eV, so levels may lie further from one edge or both than is given, and one just inside the true gap may be missed."]}, "run_times": {"this_property": ["Our DFT code, r²SCAN single point (14 atoms, 36 k-points): 8 s on 4 vCPUs (AMD EPYC).", "Our DFT code, HSE06 single point with band energies (14 atoms, 36 k-points, bands at 3 k-points): 80 s on 16 vCPUs (AMD EPYC).", "Our DFT code, r²SCAN single point with band energies (14 atoms, 81 k-points, bands at 4 k-points): 13 s on 4 vCPUs (AMD EPYC).", "Our DFT code, r²SCAN DFPT Γ-point phonons, permittivity and Born charges with their ground state (14 atoms, 60 k-points, further k-points of its own for the field's response): 60 s on 16 vCPUs (AMD EPYC).", "pydefect, finite-size charge corrections, 9 runs: 2 to 4 s each on 4 vCPUs, summing to 26 s.", "Its runs, timed or not, include those on the perfect crystal, and the semilocal search for the defect's structures."]}}